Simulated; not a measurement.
{"formula": "Cu2InBSe4", "space_group": "I-4", "property": "second-order optical susceptibility", "method": {"name": "r²SCAN perturbation theory to third order, for the electrons at low frequency with the ions held", "program": "The DFT code, with our own scripts for the figures over directions", "known_error": "In our tests on CdTe, ZnGeP₂, GaAs and ZnO, whose gaps in r²SCAN are under 1.5 eV, the largest entries were 1.2, 1.2, 1.35 and 3.2 times those measured with infrared light (ZnO's by Zu et al., arXiv:2304.14532), and a smaller entry was far rougher."}, "notes": ["The response has local fields but no excitons, and keeps r²SCAN's own gap, which is about 1.0 eV on its k-mesh, though a mesh can miss the band edges.", "d is half of χ⁽²⁾, in Voigt's notation with x, y and z along a, b and c. Symmetry, and Kleinman's at low frequency, gives the entries that aren't listed, and all change sign in the inverted crystal.", "A powder's d is Kurtz and Perry's root mean square over orientations, which ignores phase matching. The largest d is a size, without its sign.", "Copper's filled 3d levels lie too high in r²SCAN, which often makes the gap far too narrow, so the electrons' response may be several times too large.", "The remaining notes are on the crystal's structure and ground state.", "r²SCAN puts Cu's and Ag's filled d levels too high, so such a compound's gap is typically 0.6 to 1.1 eV too narrow, and can close."], "structure": {"cell": {"a": 5.515, "c": 10.827}, "sites": [["Cu", "2a", 0, 0, 0], ["Cu", "2c", 0, 0.5, 0.25], ["In", "2b", 0, 0, 0.5], ["B", "2d", 0, 0.5, 0.75], ["Se", "8g", 0.2059, 0.2615, 0.8579]], "relaxed_in": "r²SCAN", "starting_structure": "a calculated one from the Open Quantum Materials Database"}, "values": {"powder_d_pm_per_V": 71.5, "largest_d_with_pump_and_harmonic_polarised_alike_pm_per_V": 97.7, "light_polarised_for_that_d": "at θ = 55° from z and φ = 5° from x", "d_pm_per_V": {"d31": -83.0, "d14": -16.0}, "refractive_indices_for_light_polarised": {"across c": 3.047, "along c": 3.068}, "miller_ratio_pm_per_V": 0.124}, "ground_state": {"method": "r²SCAN", "program": "dft", "energy_above_hull_meV_per_atom": 51, "magnetic_order": "none"}, "notes_on_the_results": {"notes": ["Miller's ratio is the powder's d over the cube of the mean linear susceptibility. The run bounds its own numerical error at 0.01 pm/V in an entry of d."]}, "run_times": {"this_property": ["r²SCAN DFPT Raman tensors and χ⁽²⁾ with their ground state (8 atoms, 4×4×4 k-mesh, 10×10×10 k-mesh for the density and further k-points of its own for the field's response): 18 min on 16 vCPUs (AMD EPYC)."]}}